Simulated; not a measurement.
{"property": "adsorption energy", "adsorbate": "SiPh(OMe)3", "adsorbate_name": "trimethoxy(phenyl)silane", "adsorbate_formula": "C9H14O3Si", "surface": "bare Mo(110)", "series": ["Adsorption of SiPh(OMe)3 on the close-packed faces of bare metals, changing the metal", "Adsorption of SiPh(OMe)3 on the metals, nitrides and oxides that meet in selective deposition, changing the surface"], "definition": "The energy of the slab with one adsorbate, less those of the relaxed clean slab and the free adsorbate, so that a negative one means binding. It has no zero-point, thermal or spin–orbit term.", "method": "Plane-wave PAW DFT, with a dipole correction and Gaussian smearing of 0.2 eV, extrapolated to none. r²SCAN+rVV10 relaxed the slabs at a cutoff of 570 eV with a shifted 2×2 mesh, and their energies are single points with a shifted 3×3 mesh. rev-vdW-DF2 and vdW-DF2 each relaxed the lowest structure and its references again, with no search of its own (so a looser form may be lower in it) and with the slab scaled to its own lattice, at 510 eV (570 for vdW-DF2). The free adsorbate is in a box, at Γ with 0.01 eV of smearing, relaxed from a conformer that the learned potential OrbMol chose. The DFT code's cutoffs are the middle of a smooth edge, and its single points have its search for lower electronic states. The slab's runs have no spin.", "slab": "The slab was cut from the bulk crystal, with 4 atomic layers. The lowest 2 are held at the bulk's places. Its pattern was then repeated in a wider cell. Its cell has 88 Mo, and one adsorbate on one side, which is 0.65 per nm².", "search": "The learned potential PET-MAD with D3 and another learned potential proposed poses from 240 starts and 64 further moves. DFT took a few steps in 10 trials, and went on to relax 3. The search was for the whole molecule, and didn't look for its reactions, whose products may lie much lower. Starts were put in contact, so a barrier may lie between the gas and a structure here.", "known_errors": "Against 16 measured energies of NH₃ and small organic molecules on Cu, Ag, Au and Pt, r²SCAN+rVV10 failed our check. It missed them by 0.22 eV on average (31% of their mean), always binding too strongly, and changes between like cases by 0.22 eV (42%). The other methods' errors in the energies were 11% in rev-vdW-DF2, 34% in vdW-DF2 and 55% in RPBE (4 cases). None of those adsorbates had Si. Against the RPA on its own structures, on Cu, Ru, Mo and TiN, r²SCAN+rVV10 bound molecules more strongly by 0.42 eV on average (44%, in 38 cases), and atoms and radicals by 0.45 eV (12%, in 17). rev-vdW-DF2 did so by 21% and 13%. In 70 random cases, two searches that were at least as thorough as this one differed by over 0.05 eV in five (by up to 1.2 eV, or about 50%), and in a sixth only one of them found a minimum with the molecule whole. So a lower structure is missed in a few per cent or more. In 25 cases, 1.3 to 2 times the area moved the energy by 0.02 eV on average (1%), and 0.19 at most. On ten metallic faces two more held layers moved CO's and O's energies by 0.06 eV on average (2%), and by 0.13 at most.", "adsorption_energy_eV": {"r²SCAN+rVV10": -4.68, "rev-vdW-DF2": -4.17, "vdW-DF2": -1.96}, "agreement": "The 3 functionals agree on the sign. They span 2.72 eV, or 58% of r²SCAN+rVV10's value.", "log10_of_the_desorption_rate_per_s": {"about": "Only an estimate, which takes the binding energy for the barrier. Its prefactor of 1e16 per second is assumed, and could be off by two or three powers of ten. Each 0.1 eV of error in the energy is about another, and r²SCAN+rVV10 mostly binds too strongly, so the true rate is probably higher, and may lie outside the range. A reaction may come first.", "150 °C": {"r²SCAN+rVV10": -40, "range_over_the_functionals": [-40, -7]}, "300 °C": {"r²SCAN+rVV10": -25, "range_over_the_functionals": [-25, -1]}}, "in_r²SCAN+rVV10": {"geometry": {"about": "A bond here is a distance within 0.4 Å of the sum of two covalent radii, or 0.3 Å with H.", "binding": "6 of its C are each bonded to 1 Mo of the surface; 2 of its O are each bonded to 1 Mo of the surface.", "bonds_to_the_surface": {"adsorbate C (which had bonds to 2 C and 1 Si) to surface Mo": {"ang": [2.17], "bond_index_ICOBI": [0.44]}, "adsorbate C (which had bonds to 2 C and 1 H) to surface Mo": {"ang": [2.2, 2.2, 2.49, 2.49, 2.5], "bond_index_ICOBI": [0.44, 0.44, 0.21, 0.21, 0.23]}, "adsorbate O (which had bonds to 1 C and 1 Si) to surface Mo": {"ang": [2.27, 2.27], "bond_index_ICOBI": [0.24, 0.23]}}, "height_of_its_lowest_C_over_the_outermost_Mo_ang": 2.02, "its_most_changed_bonds_free_and_adsorbed_ang": {"C–C": [[1.4, 1.469], [1.401, 1.468], [1.39, 1.454], [1.39, 1.453]], "Si–C": [[1.85, 1.801]], "Si–O": [[1.626, 1.669], [1.629, 1.661], [1.637, 1.636]]}, "largest_move_in_the_slab_but_for_H_ang": {"Mo": 0.12}, "shortest_distance_to_its_periodic_images_ang": 5.2}, "parts_of_the_energy_eV": {"straining_the_slab": 0.32, "straining_the_adsorbate": 1.82, "between_its_periodic_images_without_the_slab": 0.01, "joining_the_two_in_those_shapes": -6.83}, "rVV10's_term_within_the_whole_eV": -1.19, "bader_charges_e": {"net_on_the_adsorbate's_atoms": -1.3, "at_its_closest_bonds_before_and_after": {"adsorbate C (which had bonds to 2 C and 1 Si)": [-0.73, -1.03], "adsorbate O (which had bonds to 1 C and 1 Si)": [-1.42, -1.43], "adsorbate C (which had bonds to 2 C and 1 H)": [-0.02, -0.19], "surface Mo": [-0.06, 0.31]}}, "dipole_of_the_free_adsorbate_debye": 0.9, "work_function_clean_and_covered_eV": [4.75, 3.41], "d_band_centre_of_the_clean_site_from_the_fermi_level_eV": {"Mo": -0.2}, "other_relaxed_structures": [{"binding": "4 of its C are each bonded to 1 Mo of the surface; its Si is bonded to 1 Mo of the surface; 2 of its O are each bonded to 1 Mo of the surface; 1 of its C is bonded to 2 Mo of the surface.", "closest_bonds": ["adsorbate C (which had bonds to 2 C and 1 H) to surface Mo, 2.18 Å", "adsorbate C (which had bonds to 2 C and 1 H) to surface Mo, 2.21 Å"], "energy_from_the_same_zero_eV": -4.1}, {"binding": "It is split into C3H9O3Si (bonded to the surface's Mo) and C6H5 (bonded to the surface's Mo). Within the adsorbate 1 Si–C bond opened.", "energy_from_the_same_zero_eV": -4.2}], "structure": {"about": "In Å, from the slab's nearest atom, with z along the outward normal.", "cell_ang": [[12.963, 0.0, 0.0], [-6.1, 11.862, 0.0], [0.0, 0.0, 31.0]], "adsorbate": ["Si -1.03 -1.12 2.76", "C -0.27 1.54 2.05", "C 0.71 2.59 2.14", "C 2.11 2.23 1.92", "C 2.54 0.86 2.14", "C 1.56 -0.18 2.05", "C 0.13 0.13 2.17", "H -1.28 1.79 2.37", "H 0.46 3.53 2.61", "H 2.84 3.01 2.19", "H 3.50 0.66 2.62", "H 1.86 -1.18 2.38", "C -0.93 -0.18 5.28", "O -1.11 -1.27 4.38", "H -0.12 0.48 4.93", "H -1.84 0.40 5.38", "H -0.66 -0.59 6.25", "C -3.75 -0.67 3.09", "O -2.57 -0.72 2.25", "H -4.18 0.32 3.00", "H -3.47 -0.90 4.11", "H -4.46 -1.42 2.72", "C -0.45 -3.80 3.09", "O -0.57 -2.63 2.25", "H 0.52 -4.26 2.87", "H -0.52 -3.51 4.13", "H -1.25 -4.50 2.82"], "nearest_atoms_of_the_slab": ["Mo 0.00 0.00 0.00", "Mo 2.69 0.57 -0.03", "Mo 0.41 2.72 -0.04", "Mo -2.69 -0.54 -0.01", "Mo -0.38 -2.72 -0.01", "Mo 3.12 3.30 -0.10", "Mo -2.28 2.17 -0.14", "Mo 2.30 -2.15 -0.13", "Mo -5.34 -1.06 -0.13", "Mo -0.74 -5.40 -0.14", "Mo 1.94 -4.85 -0.11", "Mo 0.79 5.44 -0.12", "Mo 5.38 1.11 -0.13", "Mo -4.94 1.66 -0.11", "Mo -3.06 -3.25 -0.15", "Mo 3.45 5.95 -0.11", "Mo 5.74 3.79 -0.10", "Mo -1.88 4.89 -0.12", "Mo 4.98 -1.59 -0.13", "Mo -5.70 -3.74 -0.10"]}}, "as_the_other_functionals_relaxed_it": {"rev-vdW-DF2": {"lattice_longer_by_percent": 0.1, "bond_from_its_C_to_Mo_ang": 2.19}, "vdW-DF2": {"lattice_longer_by_percent": 2.7, "binding": "5 of its C are each bonded to 1 Mo of the surface; 2 of its O are each bonded to 1 Mo of the surface.", "bond_from_its_C_to_Mo_ang": 2.3}}, "orbital_levels_from_the_vacuum_eV": {"about": "An empty level within 1.2 eV of the vacuum is left out.", "r²SCAN+rVV10": {"free_adsorbate": {"highest_filled": -6.49, "lowest_empty": -1.35}}}, "runs_below": "They are those on the slab with its adsorbate, and any that ran out of memory. The references' had like inputs, and are left out with their warnings. The first steps were stopped after six on purpose, which the DFT code can call a failure.", "run_times": ["relaxations with a learned potential, and not DFT (115 atoms): 39 s on one shared H100.", "search for poses with the learned potential PET-MAD-S 1.6.0 and D3 (115 atoms): 1,888 s on 16 vCPUs (AMD EPYC).", "run in the DFT code that needed more memory, 7 runs: 103 to 736 s each on 8 vCPUs (AMD EPYC).", "r²SCAN+rVV10 first steps from several poses in the DFT code, 3 runs (115 atoms): 727 to 1,367 s each on 16 vCPUs (AMD EPYC).", "r²SCAN+rVV10 relaxation, 3 runs (115 atoms): 702 to 1,397 s each on 16 vCPUs (AMD EPYC).", "r²SCAN+rVV10 single point, 3 runs (115 atoms): 425 to 896 s each on 16 vCPUs (AMD EPYC).", "rev-vdW-DF2 relaxation (115 atoms): 503 s on 8 vCPUs (AMD EPYC).", "rev-vdW-DF2 single point (115 atoms): 138 s on 16 vCPUs (AMD EPYC).", "vdW-DF2 relaxation (115 atoms): 995 s on 16 vCPUs (AMD EPYC).", "vdW-DF2 single point (115 atoms): 156 s on 16 vCPUs (AMD EPYC)."]}